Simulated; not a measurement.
{"formula": "SrZn(SeO4)2", "space_group": "R-3", "property": "band gap", "method": {"name": "HSE06, without phonons or spin–orbit coupling, but for the values that name the coupling", "program": "dft"}, "notes": ["Coordinates of k are in the reciprocal axes of the conventional cell."], "structure": {"cell": {"a": 4.951, "c": 21.732}, "sites": [["Sr", "3a", 0, 0, 0], ["Zn", "3b", 0, 0, 0.5], ["Se", "6c", 0, 0, 0.2451], ["O", "6c", 0, 0, 0.321], ["O", "18f", 0.0002, 0.3202, 0.2242]], "relaxed_in": "r²SCAN", "starting_structure": "a calculated one from the Alexandria database"}, "values": {"band_gap_eV": 5.31, "gap_type": "indirect", "valence_top_at": "zone-boundary point k = (0, 0, 1.5)", "conduction_bottom_at": "Γ", "least_direct_gap_eV": 5.53, "least_direct_gap_at": "Γ", "band_gap_with_spin_orbit_eV": 5.31}, "ground_state": {"method": "r²SCAN", "program": "dft", "energy_above_hull_meV_per_atom": 51, "band_gap_eV": 3.97, "magnetic_order": "none"}, "notes_on_the_results": {"notes": ["Spin–orbit coupling doesn't change the gap in r²SCAN on this structure, and so is taken not to change HSE06's."], "on_the_method": {"known_error": "In our tests on crystals other than halides to which it gave 4 to 6 eV, HSE06 missed 14 measured band gaps by 0.4 eV on average, nearly always too narrow, and 28 edges of absorption by as much, either way."}}, "run_times": {"this_property": ["HSE06 single point with band energies (12 atoms, 32 k-points, bands at 3 k-points): 12 s on 16 vCPUs (AMD EPYC).", "r²SCAN+SOC single point with band energies (12 atoms, 81 k-points, with a search for the band edges over many further k-points): 12 s on 16 vCPUs (AMD EPYC).", "Together these used 6.4 vCPU-minutes.", "Of these, the runs added for a study of the band edges with spin–orbit coupling (methods run: r²SCAN+SOC) used 3.2 vCPU-minutes.", "A calculation may also rest on runs that weren't added for it."]}}